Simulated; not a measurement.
{"formula": "La2CrB10", "space_group": "Pbam", "property": "altermagnetism and spin splitting", "method": {"name": "r²SCAN", "program": "dft", "known_error": "Its classing of a given order agreed with a second analysis for all 137 antiferromagnets in our tests, so it is as sure as the calculated order and structure."}, "notes": ["In the calculated order, spins are parallel out to 4.23 Å, and opposed in all of the Cr–Cr pairs at 5.78 Å and in half at 6.44 Å. The real crystal's pattern can be another.", "The remaining notes are on the crystal's structure and ground state.", "r²SCAN puts the magnetic metals Cr, Fe and Co too low in energy beside many of their compounds, so one that has been made can seem unstable, most of all where that element is among its competing phases.", "r²SCAN can give a metal moments that are too large, or that the real one lacks, and can choose the wrong order."], "structure": {"cell": {"a": 5.784, "b": 11.512, "c": 4.234}, "sites": [["La", "4g", 0.2033, 0.3633, 0], ["Cr", "2b", 0, 0, 0.5], ["B", "4h", 0.0532, 0.191, 0.5], ["B", "4h", 0.1223, 0.5424, 0.5], ["B", "4h", 0.1415, 0.6969, 0.5], ["B", "8i", 0.2169, 0.1171, 0.2016]], "relaxed_in": "r²SCAN", "starting_structure": "a calculated one from the Alexandria database"}, "values": {"is_altermagnet": false, "largest_spin_moment_within_a_sphere_μB": 2.35, "best_other_order_less_best_altermagnet_meV_per_magnetic_atom": -15}, "ground_state": {"method": "r²SCAN", "program": "dft", "energy_above_hull_meV_per_atom": 35, "magnetic_order": "antiferromagnetic"}, "notes_on_the_results": {"notes": ["It isn't an altermagnet, since a translation takes one spin's atoms to the other's, which makes the two spins' bands the same at every k-point. Of the orders that were searched, the best altermagnet lies 15 meV per Cr higher."]}}